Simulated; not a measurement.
{"formula": "RbBSe3", "space_group": "P2_1/c", "property": "large polarons", "method": {"name": "r²SCAN+rVV10, by Fröhlich's model and Feynman's solution of it, from the band masses, the Born charges and the vibrations at Γ, with the response to a field in r²SCAN", "program": "dft", "known_error": "In our tests on six simple semiconductors and halides, the electrons' coupling lay within 20% of the value that follows from measurements in five (listed by Devreese, arXiv:cond-mat/0004497) and was half of it in CuCl (whose measured phonon we took from memory), and holes, edges of d or f bands and compounds of Pb, Bi or Po weren't tested."}, "notes": ["Spin–orbit coupling is left out. Where an edge is made of the levels of Se, other than s levels, it can change that carrier's mass severalfold, and the other values change with the mass.", "Masses are in electron masses, at the polar phonons' energy from each band edge, and α is the Fröhlich coupling. The model leaves out short-range forces, which can trap a carrier whatever its α.", "Here k is in the reciprocal vectors of the cell that is given.", "The remaining notes are on the crystal's structure and ground state.", "The gap in r²SCAN+rVV10 is typically 20 to 30% too narrow, by our tests."], "caution": "Some of these results are doubtful; see the notes after them.", "structure": {"cell": {"a": 7.211, "b": 12.312, "c": 6.169, "beta": 105.11}, "sites": [["Rb", "4e", 0.2437, 0.0764, 0.2948], ["B", "4e", 0.1982, 0.7294, 0.1789], ["Se", "4e", 0.0353, 0.6921, 0.8633], ["Se", "4e", 0.2969, 0.5872, 0.3384], ["Se", "4e", 0.4427, 0.6805, 0.6767]], "relaxed_in": "r²SCAN+rVV10", "starting_structure": "a measured one from the Crystallography Open Database"}, "values": {"electron_frohlich_coupling": null, "electron_polaron_binding_meV": null, "electron_polaron_mass_m_e": null, "hole_frohlich_coupling": null, "hole_polaron_binding_meV": null, "hole_polaron_mass_m_e": null, "mean_longitudinal_polar_phonon_meV": null}, "ground_state": {"method": "r²SCAN+rVV10", "program": "dft", "energy_above_hull_meV_per_atom": 0, "magnetic_order": "none"}, "notes_on_the_results": {"notes": ["A polar vibration is so soft that the coupling depends on small errors in the forces. The lowest polar one lies at 35 cm⁻¹, and its kinetic energy is 56% Se and 44% Rb. Adding (2.5 meV)² to the square of each vibration's energy changes the coupling by more than our limit of 8%.", "ε∞ is 4.62 and ε₀ is 7.40, and 1/ε∞ − 1/ε₀, as a mean over directions, is 0.0814. The longitudinal polar modes that screen most lie between 7 and 68 meV. One mean stands for them only roughly. Of all this, only ε∞ counts as a value.", "Electrons, at a point near k = (0.17, 0, 0.33): the conductivity mass is 1.2, and α uses ⟨√m⟩² = 1.2. Summed over the polar modes, α is 3.14, and with a mean phonon of 13 meV the length √(ħ/2mω) is 15.6 Å. The polaron is bound by 42.1 meV, and its mass is 2.3. Another valley at the zone-boundary point k = (0.5, 0, 0), 0.05 eV further from the gap, is left out. None of these numbers for the electrons counts as a value, since they rest on that soft vibration.", "Holes, at a point near k = (0.05, 0, −0.17): the conductivity mass is 1.0, and α uses ⟨√m⟩² = 1.0. Summed over the polar modes, α is 2.82, and with a mean phonon of 13 meV the length √(ħ/2mω) is 17.0 Å. The polaron is bound by 38.1 meV, and its mass is 1.8. At 0.17 Å⁻¹ from this edge the band is still within 0.02 eV of it, where even the heaviest fitted mass would put it 0.09 eV away. So the band is flatter along that way than the model takes it to be, or has another valley there, and these carriers' values are rough. None of these numbers for the holes counts as a value, since they rest on that soft vibration."]}, "run_times": {"this_property": ["r²SCAN+rVV10 finite-difference Γ-point phonons with their ground state (20 atoms, 40 k-points): 8.1 min on 16 vCPUs (Intel Xeon).", "r²SCAN DFPT permittivity and Born charges with their ground state (20 atoms, 40 k-points, further k-points of its own for the field's response): 66 s on 16 vCPUs (Intel Xeon).", "r²SCAN+rVV10 single point with band energies, 2 runs (20 atoms, 18 k-points, bands at 197 k-points): 67 to 73 s each on 16 vCPUs (Intel Xeon).", "r²SCAN+rVV10 single point with band energies, 5 runs (20 atoms, 18 k-points): from 18 s (bands at 1 k-point) to 31 s (bands at 6 k-points) on 4 vCPUs (Intel Xeon), summing to 2.1 min.", "Together these used 3.2 vCPU-hours."]}}